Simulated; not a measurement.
{"step": "Al(N(CH3)2)(dmap)* → Al(dmap)* + N(CH3)2*", "abbreviations": {"dmap": "1-dimethylamino-2-propoxide, C5H12NO"}, "face": "NiAl(110)", "about": "Part of a network of reactions for the thermal atomic layer deposition of NiAl on itself. The slab was cut from the crystal at rev-vdW-DF2's lattice (a = 2.881 Å), and is 6.2 Å thick, with its lowest 50% of atoms held and Al and Ni outermost. In rev-vdW-DF2 it had the lowest surface energy of 8 endings of 5 low-index faces that aren't polar, each in its smallest cell, at chemical potentials midway between those of the film's equilibria with its two neighbouring solids. In rev-vdW-DF2's tests of this slab with Cl, CO and an adatom, a finer k-mesh than the energies' moved an energy of adsorption by up to 0.02 eV (1.2%), a wider cell (where the site was the same) by 0.01 eV (1.1%), and more held layers by 0.04 eV (2.9%), where the percentages are of those energies' mean size.", "method": "Plane-wave PAW DFT in our DFT code. rev-vdW-DF2 made the structures and vibrations, from starts that learned potentials proposed, and r²SCAN+rVV10, optB88-vdW and RPBE are single points on those structures. optB88-vdW is close kin to rev-vdW-DF2, so their agreement shows little, and RPBE has no dispersion, so it binds large fragments too weakly. A star marks what is adsorbed. Each fragment is alone in its cell on a clean face, where a film that grows is crowded and rough. Energies are electronic, with no zero-point energy unless they say so. The slab is Al56Ni56, with its lowest 56 atoms held, in a cell of 1.64 nm² by 25 Å, with a dipole correction. Its k-mesh is 2×2 shifted for structures and 3×3 for energies, which are extrapolated from a Gaussian smearing of 0.2 eV. Each energy had a search for lower electronic states. rev-vdW-DF2's also tested for a magnet, and the other methods have spin only where it found one. Wavenumbers are with the slab held still, so by the reduced mass the stretch of a bond to one of its atoms is too low, by up to about half where that atom is much the lighter. Reactants and products are each at their lowest found, and apart, from runs that aren't among those timed here. Atoms count as bonded within 1.22 times the sum of their covalent radii plus 0.1 Å, and hollows of different stacking aren't told apart.", "search": "The learned potential PET-MAD began 18 scans and 40 guesses with the bonds half made, and refined the lowest, which it also tried at 24 other places. Another learned potential climbed from 32 copies of the lowest tops. DFT tried 3 of the lowest paths, and a lower one may exist. Moves between sites and conformers are taken to be faster than the step. One calculator jumped between all these structures, which is the likely cause of any warning on its trajectory's energy.", "known_errors": ["Against 15 barriers of small molecules on Ru, Rh, Ir and NiAl, derived from measurements (three are those of functionals that match molecular beams, one of them RPBE), the mean absolute error was 0.41 eV (46% of the mean size) in rev-vdW-DF2, 0.50 (55%) in r²SCAN+rVV10, 0.35 (39%) in optB88-vdW and 0.16 (18%) in RPBE. On average rev-vdW-DF2 put the 7 from the gas 0.56 eV (77%) too low, the 5 splittings on the surface 0.29 eV (31%) too low and the 3 recombinations 0.28 eV (22%) too high. In rev-vdW-DF2, 29 differences between them of over 0.2 eV (0.87 on average) were 58% off, and 86% had the right sign. So rev-vdW-DF2 missed our pass mark (0.2 eV and 25%, with differences under 50% off and 85% right in sign). RPBE met it. Trends between faces are barely tested. No measured case had a halogen, a precursor or a large ligand, or was on Mo or a silicide.", "In all 26 whole reactions that were checked against tabulated enthalpies (of metal halides, carbonyls and RuO₄), all four methods put the way from the gaseous precursor to the film too far uphill, by a mean 1.6 to 1.9 eV a molecule (47% to 57% of the mean size). Their spread doesn't show this error, and how it's shared among the steps is unknown.", "A random 162 steps were searched again on PET-MAD alone, about three times as hard and from another seed. In rev-vdW-DF2 its top was over 0.1 eV lower (about 14% of a typical barrier) in 24, and that much higher in 11. Only 10 of the lower ones were converged saddles that lead to the products, and those were at most 0.5 eV lower.", "As a test of the program alone, VASP made r²SCAN+rVV10 single points on the same structures for 1099 steps of smaller fragments without spin. Its barriers differed from our DFT code's by a mean 0.004 eV (0.6% of their mean size), and by at most 0.03."], "outcome": "The top is a saddle that was converged on DFT's forces, with a negative curvature along its mode. DFT relaxations from its two sides gave the structures before and after it. Those could stop at 0.05 eV/Å, so either may be a shelf and no true minimum.", "top_above_the_reactants_eV": {"rev-vdW-DF2": 1.05, "r²SCAN+rVV10": 1.11, "optB88-vdW": 1.05, "RPBE": 1.08, "range": "0.06 eV, 6% of their mean size (0.06 eV without RPBE)"}, "reaction_energy_eV": {"rev-vdW-DF2": 0.93, "r²SCAN+rVV10": 0.97, "optB88-vdW": 0.97, "RPBE": 0.61, "range": "0.36 eV, 41% of their mean size (0.04 eV without RPBE)", "signs": "agree"}, "rates": {"about": "By transition-state theory, at kT/h over the highest in free energy of the top and the two sides, with no tunnelling, diffusion or count of equivalent paths. Where two fragments meet, a constant is per site, and is to be multiplied by both coverages. The adsorbate's atoms vibrate harmonically on a rigid slab, with imaginary modes and those under 50 cm⁻¹ raised to that, which understates the entropy of what is loosely bound.", "°C": [200, 300, 400], "forward": {"rev-vdW-DF2_zero_point_change_to_the_top_eV": -0.06, "rev-vdW-DF2_prefactor_over_the_top_at_300_°C_per_s": "1.5e+13", "log10_rate_constant_per_s": {"rev-vdW-DF2": [2.6, 4.5, 5.8], "r²SCAN+rVV10": [1.9, 3.9, 5.3], "optB88-vdW": [2.6, 4.5, 5.8], "RPBE": [2.3, 4.2, 5.6], "range": [0.7, 0.6, 0.5], "range_without_RPBE": [0.7, 0.6, 0.5]}}, "backward": {"rev-vdW-DF2_zero_point_change_to_the_top_eV": 0.0, "rev-vdW-DF2_prefactor_over_the_top_at_300_°C_per_s": "1.1e+12", "log10_rate_constant_per_s": {"rev-vdW-DF2": [10.8, 11.0, 11.2], "r²SCAN+rVV10": [10.6, 10.9, 11.0], "optB88-vdW": [11.3, 11.4, 11.5], "RPBE": [7.1, 8.0, 8.6], "range": [4.2, 3.4, 2.9], "range_without_RPBE": [0.7, 0.5, 0.5]}}}, "in_rev-vdW-DF2": {"apart": {"Al(N(CH3)2)(dmap)*": "Al to 2 Al and 1 Ni; O to 1 Al; N to 1 Al", "Al(dmap)*": "Al to 2 Al and 2 Ni", "N(CH3)2*": "N to 2 Al"}, "along_the_path": {"before": {"eV_against_the_top_on_the_structures_mesh": -0.94, "parting_Al1–N25_Å": 1.93, "bonded": "Al to 2 Al and 1 Ni; O to 1 Al; N to 1 Al"}, "top": {"eV_against_the_top_on_the_structures_mesh": 0.0, "parting_Al1–N25_Å": 3.16, "bonded": "Al to 2 Al and 2 Ni; O to 1 Al; N to 1 Al"}, "after": {"eV_against_the_top_on_the_structures_mesh": -0.04, "parting_Al1–N25_Å": 3.84, "bonded": "Al to 2 Al and 2 Ni; O to 1 Al; N to 1 Al"}}, "at_the_top": {"bonds_to_the_slab_Å": {"Al1–Ni(s)": [2.26, 2.56], "Al1–Al(s)": [2.69, 2.85], "O8–Al(s)": [1.97], "N25–Al(s)": [1.9]}, "own_bonds_Å": {"C2–C6": 1.51, "Al1–O8": 1.83, "C6–O8": 1.44, "C6–C9": 1.53, "Al1–N12": 2.05, "C9–N12": 1.5, "N12–C13": 1.49, "N12–C17": 1.49, "C21–N25": 1.45, "N25–C26": 1.45}, "bader_charge_e": -0.04, "bader_charges_e": {"Al1": 1.69, "C2": 0.02, "C6": 0.48, "O8": -1.42, "C9": 0.27, "N12": -1.14, "C13": 0.28, "C17": 0.27, "C21": 0.33, "N25": -1.31, "C26": 0.33}, "work_function_eV": {"clean": 4.87, "with_it": 3.33}, "d_band_centre_of_the_bonded_atoms_when_clean_eV": -1.54, "largest_move_of_a_slab_atom_Å": 0.38, "wavenumbers_cm-1": "84i 50 54 64 84 106 122 129 142 147 180 196 218 232 241 246 263 271 283 296 302 316 379 402 424 482 487 500 543 615 808 847 900 917 923 963 994 1036 1051 1064 1071 1081 1102 1111 1138 1161 1173 1207 1222 1257 1290 1318 1346 1360 1376 1394 1396 1400 1411 1413 1425 1430 1433 1435 1441 1443 1451 1452 1457 2814 2829 2837 2844 2857 2925 2931 2937 2938 2944 2972 3003 3006 3013 3014 3024 3036 3041", "structure_Å": "Al1 0.00 0.00 1.71; C2 -0.78 3.56 3.59; H3 -0.87 4.27 2.77; H4 -0.25 4.05 4.42; H5 -1.78 3.27 3.93; C6 0.01 2.35 3.13; H7 1.01 2.67 2.79; O8 -0.65 1.68 2.03; C9 0.13 1.26 4.20; H10 -0.89 1.01 4.55; H11 0.73 1.60 5.06; N12 0.73 0.02 3.62; C13 0.30 -1.19 4.36; H14 0.74 -2.08 3.89; H15 -0.79 -1.28 4.33; H16 0.64 -1.14 5.41; C17 2.21 0.11 3.62; H18 2.57 0.16 4.66; H19 2.63 -0.78 3.13; H20 2.54 0.99 3.06; C21 -3.40 -1.33 2.93; H22 -2.95 -2.18 2.38; H23 -4.49 -1.53 3.02; H24 -3.00 -1.33 3.97; N25 -3.11 -0.07 2.26; C26 -3.60 1.04 3.05; H27 -4.70 1.01 3.19; H28 -3.15 1.04 4.07; H29 -3.35 2.00 2.56; Al(s) -0.89 1.97 0.10; Al(s) 1.55 -1.62 -0.05; Ni(s) 1.49 0.88 -0.18; Ni(s) -0.82 -0.80 -0.24; Al(s) -3.15 0.06 0.37"}}, "notes": ["Whatever has over nine atoms other than H is in a wider cell than the rest. Each energy is taken against its own cell's clean slab."], "run_times": ["a search for a fragment's poses with the learned potential PET-MAD (141 atoms): 1,041 s on 16 vCPUs (AMD EPYC).", "a search for a step's saddles with the learned potential PET-MAD (141 atoms): 2,759 s on 16 vCPUs (Intel Xeon).", "rev-vdW-DF2 search for a saddle and its ends in our DFT code, with the learned potential PET-MAD choosing the steps (141 atoms): 1,858 s on 16 vCPUs (Intel Xeon).", "rev-vdW-DF2 relaxation of a slab in our DFT code (112 atoms): 39 s on 16 vCPUs (AMD EPYC).", "rev-vdW-DF2 single point on a slab in our DFT code, with a search for lower electronic states, 3 runs (112 to 141 atoms): 30 to 1,304 s each on 16 vCPUs (AMD EPYC, Intel Xeon).", "r²SCAN+rVV10 single point on a slab in our DFT code, with a search for lower electronic states, 2 runs (112 to 141 atoms): 181 to 297 s each on 16 vCPUs (AMD EPYC).", "optB88-vdW single point on a slab in our DFT code, with a search for lower electronic states, 2 runs (112 to 141 atoms): 49 to 251 s each on 16 vCPUs (AMD EPYC, Intel Xeon).", "RPBE single point on a slab in our DFT code, with a search for lower electronic states, 2 runs (112 to 141 atoms): 39 to 72 s each on 16 vCPUs (AMD EPYC).", "searches for saddles and their ends with a learned potential, and not DFT (141 atoms): 22 s on one shared H100.", "rev-vdW-DF2 force constants of an adsorbate by finite differences in our DFT code, 5 runs (141 atoms): 883 to 3,731 s each on 16 vCPUs (AMD EPYC, Intel Xeon)."]}